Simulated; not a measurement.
{"formula": "Rb2TlNpF8", "space_group": "I-4m2", "property": "effective masses", "method": {"name": "r²SCAN without spin–orbit coupling or phonons, as the bare bands' conductivity masses, averaged over each edge's carriers at 300 K", "program": "The DFT code and BoltzTraP2 26.3.1"}, "notes": ["A carrier's mass is the harmonic mean over directions.", "The distance to the next band is the least at one k-point, among the states within 0.1 eV of the edge.", "A density-of-states mass is that of one band with both spins which would hold as many carriers.", "The moments are held in their order, which a real crystal may have lost at 300 K. Another order, even of nearly the same energy, can halve or double a heavy mass.", "Values are capped at 50 mₑ. A heavier mass is only rough, and the interpolation's noise can make it far too light.", "In reality an actinide's 5f bands are much changed by spin–orbit coupling and by correlation, which are left out, so the figures for any edge that is made of them are only a rough guide.", "Coordinates of k are in the reciprocal axes of the conventional cell.", "The remaining notes are on the crystal's structure and ground state.", "A partly filled 5f shell has several states in r²SCAN, and a calculation can end in one that is up to 0.1 eV per atom above the lowest, with another gap and another ranking of the magnetic orders.", "The ground state's moments on neptunium are the spins alone, without the orbital moments that spin–orbit coupling brings. The real moments on neptunium, and their order, may be quite different, or they may vanish.", "r²SCAN puts the filled 5f levels of neptunium too high and the empty ones too low, so the real gap may be much wider than r²SCAN's, as it was by 1.5 to 2 eV in our tests of three dioxides.", "r²SCAN can choose the wrong magnetic order, or give one to a crystal that really has none."], "caution": "Some of these results are doubtful; see the notes after them.", "structure": {"cell": {"a": 6.162, "c": 12.017}, "sites": [["Rb", "2a", 0, 0, 0], ["Rb", "2c", 0, 0.5, 0.25], ["Tl", "2b", 0, 0, 0.5], ["Np", "2d", 0, 0.5, 0.75], ["F", "16j", 0.2056, 0.2936, 0.6451]], "relaxed_in": "r²SCAN", "starting_structure": "a calculated one from the Alexandria database"}, "values": {"electron_mass_mₑ": 38, "electron_masses_by_direction_mₑ": {"in the ab plane": "over 50", "along c": 20}, "electron_density_of_states_mass_mₑ": 12, "effective_density_of_conduction_states_at_300_K_per_cm3": 1e+21, "conduction_bottom_at": "zone-boundary point k = (0, 0, 1)", "distance_to_the_next_conduction_band_of_its_spin_eV": 0.35, "distance_to_the_conduction_bottom_of_the_other_spin_eV": 1.36, "hole_mass_mₑ": 10, "hole_masses_by_direction_mₑ": {"in the ab plane": 7.0, "along c": "over 50"}, "hole_density_of_states_mass_mₑ": 7.1, "effective_density_of_valence_states_at_300_K_per_cm3": 4.8e+20, "valence_top_at": "zone-boundary point k = (0.5, 0.5, 0.5)", "distance_to_the_next_valence_band_of_its_spin_eV": 0.01, "distance_to_the_valence_top_of_the_other_spin_eV": 0.58}, "ground_state": {"method": "r²SCAN", "program": "dft", "energy_above_hull_meV_per_atom": 33, "magnetic_order": "ferromagnetic", "kind_of_order_is_decided_in_this_method": false}, "notes_on_the_results": {"notes": ["Electrons, whose edge lies at the zone-boundary point k = (0, 0, 1): 74 mₑ in the ab plane and 19.5 along c, with a harmonic mean of 38.4. Their density-of-states mass, that of one band with both spins which would hold as many carriers as all their valleys do, is 11.9 mₑ. At the edge's own wavevector, the next band of its spin lies 0.43 eV higher. Among the states within 0.1 eV of the edge, that vertical distance falls to about 0.35 eV. The other spin's edge lies about 1.36 eV higher.", "Holes, whose edge lies at the zone-boundary point k = (0.5, 0.5, 0.5): 7.04 mₑ in the ab plane and 220 along c, with a harmonic mean of 10.4. Their density-of-states mass, that of one band with both spins which would hold as many carriers as all their valleys do, is 7.14 mₑ. At the edge's own wavevector, the next band of its spin lies 0.11 eV lower. Among the states within 0.1 eV of the edge, that vertical distance falls to about 0.01 eV. The other spin's edge lies about 0.58 eV lower.", "HSE06 puts the valence top at zone-boundary point k = (0.5, 0.5, 0), so the holes' masses may differ from these.", "The gap of these bands, 0.79 eV, is well under HSE06's, 2.33, so their edges may be other states than the real ones, or have other shapes.", "The remaining notes are on the crystal's structure and ground state.", "The magnetic order is undecided, since the lowest states are too close to rank with confidence.", "The gap depends on the order: in r²SCAN and on the same k-points, another state, with opposed spins and no net moment, has a gap that is 0.08 eV wider."], "on_the_method": {"known_error": "We have no test on magnets or on bands as narrow as its electrons' and holes', whose masses depend strongly on the functional, and whose real carriers often hop as small polarons."}}, "run_times": {"this_property": ["r²SCAN single point with band energies, 4 runs (12 atoms, 200 k-points, spin-polarised): from 22 s (bands at 30 k-points) to 92 s (bands at 320 k-points) on 16 vCPUs (Intel Xeon), summing to 3.9 min.", "BoltzTraP2, band interpolation and Boltzmann transport (12 atoms, 5 bands, 83 irreducible k-points): 4 s on 4 vCPUs (Intel Xeon).", "Together these used 62 vCPU-minutes."]}}